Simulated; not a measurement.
{"formula": "ZnSnAsP", "space_group": "I2_12_12_1", "property": "point defect", "of": {"defect": "interstitial H"}, "method": {"name": "HSE06 supercell at one k-point, with the atoms held where r²SCAN left them after a search in PBEsol, and corrected for its size", "program": "VASP 6.6.1, with our DFT code for the band gap and the permittivities, and pydefect 0.10.1 for the correction", "known_error": "Hydrogen's levels were 0.09 eV from measured ones on average in eight semiconductors."}, "notes": ["Charges from +1 to −3 were calculated, in a supercell of 48 atoms whose images lie 10.8 Å apart. There, at one mean-value k-point, away from Γ, VASP relaxed 16 defect structures with PBEsol, and then, with r²SCAN, the best at each charge that the defect held. A relaxation stops, often at its first step in the second functional, once it is predicted to gain under 4 meV more in the first or 8 meV in the second, and that gain is counted. One that runs out of steps may have up to 50 meV left. The size correction (after Kumagai and Oba) uses a static permittivity of 14.1 to 14.3 by axis.", "Only its likeliest places were calculated, so a lower one may have been missed. Only the nearest neighbours are listed, so longer bonds may be left out."], "caution": "Some of these results are doubtful; see the notes after them.", "structure": {"cell": {"a": 5.737, "b": 5.766, "c": 11.557}, "sites": [["Zn", "4c", 0, 0.25, 0.1164], ["Sn", "4c", 0, 0.25, 0.6236], ["As", "4a", 0.779, 0, 0.25], ["P", "4b", 0.25, 0.0169, 0]], "relaxed_in": "r²SCAN", "starting_structure": "a calculated one, made by putting other elements into a structure from the Materials Project or the Crystallography Open Database and relaxing it with the learned potential PET-OMat"}, "values": {"host_band_gap_eV": 1.14, "stable_charges": [1, -1], "further_charges_may_be_stable": true, "transition_levels": [{"charges": "+1/-1", "above_valence_band_eV": 1.08, "below_conduction_band_eV": 0.06}]}, "ground_state": {"method": "r²SCAN", "program": "our DFT code", "energy_above_hull_meV_per_atom": 5, "magnetic_order": "none"}, "notes_on_the_results": {"notes": ["VASP then ran HSE06 on two of the defect's structures and on the perfect cell, with the atoms held. Those are the states that were stable in r²SCAN or might become so, and the hybrid hasn't tested any other charge. The valence-band top is the perfect cell's highest level, moved by r²SCAN's step from its k-point to the true top, and the gap of 1.1 eV is HSE06's by our DFT code. These values leave out spin–orbit coupling, which narrows the ground state's gap by 0.06 eV.", "As the Fermi level rises through the gap, the defect's charge goes from +1 to −1. (+1/−1) lies 1.08 eV above the valence-band top and 0.06 eV below the conduction-band bottom. It takes more than one electron at once, but there the charge 0 lies 0.05 eV higher by a hydrogen-like estimate, so near that a negative U isn't shown.", "Counting from the valence-band top, the study from r²SCAN's energies, in the same gap, has (+1/−1) at 0.98 eV.", "At a charge of +1, it has 1 P at 1.43 Å. At a charge of −1, it has 2 Sn at 2.04 Å.", "The level (+1/−1) lies so near the conduction-band bottom that the charge −1 may not be stable.", "The remaining notes are on the crystal's structure and ground state.", "At its size, the gap in r²SCAN is typically 20 to 40% too narrow, by our tests, and can be under half the real one."]}, "run_times": {"this_property": ["Our DFT code, r²SCAN single point (8 atoms, 48 k-points): 7 s on 4 vCPUs (AMD EPYC).", "Our DFT code, HSE06 single point with band energies (8 atoms, 75 k-points, bands at 1 k-point): 56 s on 16 vCPUs (AMD EPYC).", "Our DFT code, r²SCAN single point with band energies (8 atoms, 5×5×5 k-mesh, bands at 4 k-points): 12 s on 4 vCPUs (AMD EPYC).", "Our DFT code, r²SCAN DFPT Γ-point phonons, permittivity and Born charges with their ground state (8 atoms, 200 k-points, further k-points of its own for the field's response): 6.9 min on 16 vCPUs (AMD EPYC).", "pydefect, finite-size charge corrections, 20 runs: 2 to 6 s each on 4 vCPUs, summing to 53 s.", "Its runs, timed or not, include those on the perfect crystal, and the semilocal search for the defect's structures."]}}